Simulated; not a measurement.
{"formula": "C3H8Cl5N2NaO2Os", "space_group": "P-1", "property": "orbital make-up of the electronic states", "method": {"name": "r²SCAN+rVV10, with Löwdin's projections of the states", "program": "our DFT code", "known_error": "In our tests on 61 crystals, our DFT code and VASP agreed within 0.05 eV on a centre and 1 point on a share nine times in ten, but another choice of orbitals often changes a share by 10 to 60% of itself, and typically moves a centre by 0.1 eV, or by 0.3 for an early metal's d and 0.7 for a metal's p."}, "notes": ["Our DFT code projects the states on free atoms' orbitals, made orthogonal by Löwdin's method, and our own script averages over energy, so counts and shares are approximate.", "A shell's centre is the mean energy of the middle 80% of its filled states, over all its element's atoms, and its marks are the means around their 10% and 90% points. Its count includes its share of the bonds, so a formally empty shell has one too.", "Energies are from the valence-band top, and states are counted down to −12 eV. A shell may have gaps between its marks, so its centre is a mean and needn't be a level. Weight in a distant band can pull a mark far out, and the centre too.", "The shares of the highest filled and the lowest empty state are means over any states that are degenerate with them. Those within 0.3 eV can differ, since a flatter band nearby can outweigh that state.", "The rest of the states lies in shells that aren't named, such as most elements' outer s, or in no orbital, as between the atoms. Most metals' empty p shells aren't projected on, so their neighbours' counts and shares take in part of that weight.", "These states are calculated without spin–orbit coupling, which would split Os 5d.", "The remaining notes are on the crystal's structure and ground state.", "Without a U, the gap in r²SCAN+rVV10 of a compound with moments on an open d shell can be several times too narrow.", "The magnetic orders were compared without spin–orbit coupling, which is strong on Os, and can change which is lowest.", "r²SCAN+rVV10 can choose the wrong magnetic order, or give one to a crystal that really has none."], "caution": "Some of these results are doubtful; see the notes after them.", "values": {"filled_shells": {"Os 5d": {"electrons_per_atom": 6.0, "centre_eV": -3.28, "lower_mark_eV": -5.8, "upper_mark_eV": -0.2}, "C 2p": {"electrons_per_atom": 2.8, "centre_eV": -5.55, "lower_mark_eV": -10.6, "upper_mark_eV": -1.7}, "O 2p": {"electrons_per_atom": 5.0, "centre_eV": -5.15, "lower_mark_eV": -8.6, "upper_mark_eV": -2.7}, "N 2p": {"electrons_per_atom": 3.3, "centre_eV": -6.73, "lower_mark_eV": -11.1, "upper_mark_eV": -1.9}, "H 1s": {"electrons_per_atom": 0.5, "centre_eV": -7.71, "lower_mark_eV": -10.9, "upper_mark_eV": -5.3}, "Cl 3p": {"electrons_per_atom": 5.4, "centre_eV": -2.94, "lower_mark_eV": -5.0, "upper_mark_eV": -1.5}}, "shares_within_0.3_eV_of_the_valence_band_top_percent": {"Os 5d": 63, "Cl 3p": 32, "C 2p": 1, "N 2p": 1, "O 2p": 1, "H 1s": 1, "the rest": 2}, "shares_within_0.3_eV_of_the_conduction_band_bottom_percent": {"Os 5d": 67, "Cl 3p": 23, "C 2p": 5, "N 2p": 1, "H 1s": 1, "the rest": 2}, "shares_of_the_highest_filled_state_percent": {"Os 5d": 63, "Cl 3p": 33, "C 2p": 1, "O 2p": 1, "N 2p": 1, "the rest": 1}, "shares_of_the_lowest_empty_state_percent": {"Os 5d": 66, "Cl 3p": 18, "C 2p": 12, "N 2p": 2, "H 1s": 1, "the rest": 2}}, "structure": {"cell": {"a": 6.468, "b": 6.711, "c": 13.463, "alpha": 95.71, "beta": 91.5, "gamma": 95.03}, "sites": [["Na", "2i", 0.248, 0.4515, 0.0217], ["Os", "2i", 0.2586, 0.1953, 0.2649], ["C", "2i", 0.059, 0.2461, 0.5622], ["C", "2i", 0.1211, 0.7299, 0.4922], ["C", "2i", 0.2088, 0.2186, 0.4916], ["O", "2i", 0.0826, 0.7386, 0.9973], ["O", "2i", 0.4584, 0.3516, 0.8912], ["N", "2i", 0.0762, 0.7459, 0.5887], ["N", "2i", 0.1256, 0.2246, 0.3993], ["H", "2i", 0.0764, 0.248, 0.642], ["H", "2i", 0.0988, 0.8419, 0.0536], ["H", "2i", 0.1171, 0.8066, 0.9389], ["H", "2i", 0.1709, 0.7285, 0.6482], ["H", "2i", 0.274, 0.6998, 0.4682], ["H", "2i", 0.3697, 0.1928, 0.5009], ["H", "2i", 0.4489, 0.3974, 0.8252], ["H", "2i", 0.4768, 0.2095, 0.8786], ["Cl", "2i", 0.0272, 0.0225, 0.7985], ["Cl", "2i", 0.0863, 0.4639, 0.2167], ["Cl", "2i", 0.4195, 0.1438, 0.1088], ["Cl", "2i", 0.4344, 0.9375, 0.3171], ["Cl", "2i", 0.4677, 0.5673, 0.6751]], "relaxed_in": "r²SCAN+rVV10", "starting_structure": "a measured one from the Crystallography Open Database"}, "ground_state": {"method": "r²SCAN+rVV10", "program": "our DFT code", "energy_above_hull_meV_per_atom": 174, "magnetic_order": "antiferromagnetic"}, "notes_on_the_results": {"notes": ["What a shell has below the lowest energy that is counted, as in the 2s bands of N, O and F, is left out, so its count can be short. That limit may run through a band here, so the marks and centres of C 2p, N 2p and H 1s may depend on it."]}, "run_times": {"this_property": ["Our DFT code, r²SCAN+rVV10 single point with density of states (88 atoms, 36 k-points, 210-point k-mesh for the density of states, spin-polarised): 15 min on 16 vCPUs (AMD EPYC)."]}}